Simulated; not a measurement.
{"formula": "Ca2YNbO6", "space_group": "P2_1/c", "property": "Seebeck coefficient against doping and temperature", "of": {"carriers": "electrons"}, "method": {"name": "Boltzmann equation at a constant relaxation time, on r²SCAN's bands with spin–orbit coupling", "program": "Our DFT code and BoltzTraP2 26.3.1", "known_error": "In our only tests with gaps over 1 eV in r²SCAN, on three oxides and TiCoSb, whose gaps reach 2.2 eV, it fell short of all 14 measured coefficients, typically by a third. Our checks add no k-points between the lines that a note describes, so a value can occasionally be off by several times what they show, above all where many bands cross near an edge, as in a supercell."}, "notes": ["Each mass is that of one parabolic band with as many electrons and the same conductivity or Seebeck coefficient.", "The values without an axis are for grains of all orientations side by side. In so low a symmetry the axes are the conductivity's principal ones, which are found anew at each doping and temperature.", "While one sign of carrier conducts, the coefficient depends on how the relaxation time changes with energy, and not on its length. The second set of values has scattering in proportion to the density of states, which in doped crystals missed measurements by more, nearly always falling short, and sometimes had the wrong sign.", "Doping only moves the Fermi level in the static crystal's bands, which is crude at 10²¹ per cm³. Phonon drag and polarons are left out, and whether the crystal can be so doped or so heated isn't calculated.", "The remaining notes are on the crystal's structure and ground state.", "In a wide-gap oxide of Ti, V, Nb, Ta, Mo or W, the gap in r²SCAN is typically 0 to 15% below the measured edge of absorption, by our tests."], "caution": "Some of these results are doubtful; see the notes after them.", "structure": {"cell": {"a": 5.582, "b": 5.817, "c": 9.787, "beta": 124.66}, "sites": [["Ca", "4e", 0.2618, 0.0546, 0.7465], ["Y", "2a", 0, 0, 0], ["Nb", "2d", 0.5, 0, 0.5], ["O", "4e", 0.1531, 0.0489, 0.2666], ["O", "4e", 0.2655, 0.6835, 0.0548], ["O", "4e", 0.3877, 0.2148, 0.0663]], "relaxed_in": "r²SCAN", "starting_structure": "a calculated one from the Materials Project"}, "values": {"net_doping_per_cm3": [1e+18, 1e+19, 1e+20, 1e+21], "seebeck_coefficient_microvolt_per_K": {"300 K": [-539, -345, -190, -108], "600 K": [-713, -515, -327, -164], "900 K": [-779, -581, -384, -198]}, "seebeck_coefficient_with_scattering_by_density_of_states_microvolt_per_K": {"300 K": [-450, -254, -79, -38], "600 K": [-574, -377, -189, -74], "900 K": [-660, -462, -269, -113]}, "seebeck_coefficient_by_axis_microvolt_per_K": {"best conducting": {"300 K": [-531, -337, -180, -110], "600 K": [-709, -512, -324, -168], "900 K": [-782, -584, -388, -204]}, "second": {"300 K": [-535, -341, -187, -108], "600 K": [-722, -525, -334, -162], "900 K": [-779, -580, -384, -193]}, "third": {"300 K": [-553, -360, -204, -106], "600 K": [-707, -509, -321, -162], "900 K": [-776, -577, -381, -196]}}, "conductivity_over_relaxation_time_1e18_per_ohm_m_s": {"300 K": [0.023, 0.22, 2.1, 17], "600 K": [0.018, 0.18, 1.8, 16], "900 K": [0.015, 0.15, 1.5, 14]}, "conductivity_over_relaxation_time_by_axis_1e18_per_ohm_m_s": {"best conducting": {"300 K": [0.027, 0.27, 2.4, 19], "600 K": [0.021, 0.21, 2.0, 18], "900 K": [0.018, 0.18, 1.7, 16]}, "second": {"300 K": [0.021, 0.21, 1.9, 19], "600 K": [0.018, 0.18, 1.8, 17], "900 K": [0.015, 0.15, 1.5, 14]}, "third": {"300 K": [0.02, 0.19, 1.9, 15], "600 K": [0.016, 0.16, 1.6, 14], "900 K": [0.013, 0.13, 1.3, 12]}}, "fermi_level_above_the_conduction_band_bottom_eV": {"300 K": [-0.09, -0.03, 0.05, 0.16], "600 K": [-0.26, -0.14, -0.02, 0.13], "900 K": [-0.47, -0.29, -0.11, 0.09]}, "conductivity_mass_in_electron_masses": {"300 K": [1.2, 1.3, 1.4, 1.6], "600 K": [1.5, 1.6, 1.6, 1.8], "900 K": [1.8, 1.8, 1.8, 2.0]}, "seebeck_mass_in_electron_masses": {"300 K": [1.4, 1.5, 1.9, 4.0], "600 K": [2.7, 2.8, 2.9, 3.5], "900 K": [3.0, 3.0, 3.1, 3.1]}, "highest_power_factor_over_relaxation_time_1e10_W_per_m_K2_s": {"300 K": 20, "600 K": 43, "900 K": 56}, "doping_at_that_power_factor_per_cm3": {"300 K": 1e+21, "600 K": 1e+21, "900 K": 1e+21}, "seebeck_coefficient_at_that_power_factor_microvolt_per_K": {"300 K": -108, "600 K": -164, "900 K": -198}, "gap_of_these_bands_eV": 3.96}, "ground_state": {"method": "r²SCAN", "program": "our DFT code", "energy_above_hull_meV_per_atom": 10, "magnetic_order": "none"}, "notes_on_the_results": {"notes": ["The bands have a gap of 3.96 eV, against a gap of 3.97 eV without spin–orbit coupling.", "Within 0.3 eV of their bottom, the conduction bands have minima at Γ (one valley), at the zone-boundary point k = (0.5, 0.5, −0.5) (one valley, 0.10 eV higher), at the zone-boundary point k = (0.5, 0.5, −0.5) (one valley, 0.12 eV higher), at Γ (one valley, 0.12 eV higher) and further off at other points. Here k is in the reciprocal axes of the conventional cell. Valleys with a barrier of under 15 meV between them count as one. Where two bands cross, the interpolation can make the crossing look like a valley.", "The sums count the calculated bands' states within 1.2 eV of the band edges, with BoltzTraP2's limit on the Fermi function's argument (fd._FD_XMAX) set to 60. For the second set, our script finds the mean squared velocity at each energy in bins of 0.005 meV, on up to eight randomly shifted k-meshes.", "BoltzTraP2 interpolated the bands from 660 k-points that symmetry leaves distinct, and misses further points near the edges by about 2 meV. The crystal's lattice planes lie up to 8.0 Å apart, so each k-point near a band edge was put on a line of 12 across the zone, at right angles to those planes. As a check, the sums were repeated with lines of half as many, and with a Fourier series that is smoother from one line to the next, each time with other random shifts. That changes the given tables of Seebeck coefficients and conductivities by 3% or less, with a coefficient's size taken as at least 86 μV/K and at most 500.", "The highest power factor is sought among the dopings of 10¹⁷ to 10²¹ per cm³ that give the coefficient the carriers' own sign, and leave the Fermi level within 0.5 eV of the gap. At 300, 600 and 900 K it is still rising at one of those limits.", "The remaining notes are on the crystal's structure and ground state.", "An estimate puts this formula's other structure higher. It rests on a stored DFT result in VASP's r²SCAN, shifted by a fit to the scale of our DFT code's r²SCAN. Only the shift depends on a structure that a learned potential relaxed."]}, "run_times": {"this_property": ["Our DFT code, r²SCAN+SOC single point with band energies, 2 runs (20 atoms, 36 k-points): 17 s (bands at 48 k-points) and 56 s (bands at 226 k-points) on 16 vCPUs (AMD EPYC).", "Our DFT code, r²SCAN+SOC single point with band energies, 2 runs (20 atoms, 36 k-points, bands at 216 k-points): 3.5 to 4.0 min each on 16 vCPUs (Intel Xeon).", "BoltzTraP2, band interpolation and Boltzmann transport, 3 runs (20 atoms, 23 bands): from 23 s to 26 s (both of those: 660 irreducible k-points) on 4 vCPUs (AMD EPYC), summing to 73 s.", "BoltzTraP2, band interpolation and search for valleys (20 atoms, 23 bands, 234 irreducible k-points): 2 s on 4 vCPUs (AMD EPYC).", "Together these used 2.4 vCPU-hours."]}}